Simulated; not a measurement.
{"fragment": "MoO2(NH)", "formula": "MoHNO2", "face": "β-Mo₂N(001)", "about": "Part of a network of reactions for the thermal atomic layer deposition of Mo2N on itself. The slab was cut from the crystal at rev-vdW-DF2's lattice (a = 4.244, c = 7.987 Å), and is 10.3 Å thick, with its lowest 67% of atoms held and Mo and N outermost. In rev-vdW-DF2 it had the lowest surface energy of 12 endings with the film's own formula, of 8 low-index faces that aren't polar, each in its smallest cell. In rev-vdW-DF2's tests of this slab with Cl, CO and an adatom, a finer k-mesh than the energies' moved an energy of adsorption by up to 0.03 eV (1.3%), a wider cell (where the site was the same) by 0.01 eV (0.4%), and more held layers by 0.01 eV (0.6%), where the percentages are of those energies' mean size. In rev-vdW-DF2 3.5% of the bulk crystal's phonon modes are imaginary, down to 125i cm⁻¹, so it may distort, though this slab didn't. By that functional's static energies this ending would take up more N wherever the film is stable, so a lone fragment here binds to a face that would probably be partly covered. Vibrations are taken on a rigid slab, so by the reduced mass the stretch of a bond to one of its N, other than H's, can be a quarter or more too low. The film is taken to be this form of the crystal, though it may grow in another, or be amorphous.", "method": "Plane-wave PAW DFT. rev-vdW-DF2 made the structures and vibrations, from starts that learned potentials proposed, and r²SCAN+rVV10, optB88-vdW and RPBE are single points on those structures. optB88-vdW is close kin to rev-vdW-DF2, so their agreement shows little, and RPBE has no dispersion, so it binds large fragments too weakly. A star marks what is adsorbed. Each fragment is alone in its cell on a clean face, where a film that grows is crowded and rough. Energies are electronic, with no zero-point energy unless they say so. The slab is Mo72N36, with its lowest 72 atoms held, in a cell of 1.08 nm² by 27.5 Å, with a dipole correction. Its k-mesh is 2×2 shifted for structures and 3×3 shifted for energies, which are extrapolated from a Gaussian smearing of 0.2 eV. Each energy had a search for lower electronic states. rev-vdW-DF2's also tested for a magnet, and the other methods have spin only where it found one. Free molecules and solids were relaxed in rev-vdW-DF2 too, in cells and meshes of their own, and each method has one cutoff for them and the slab. Atoms count as bonded within 1.22 times the sum of their covalent radii plus 0.1 Å, and hollows of different stacking aren't told apart. Wavenumbers are with the slab held still, so by the reduced mass the stretch of a bond to one of its atoms is too low, by up to about half where that atom is much the lighter.", "search": "The learned potential PET-MAD relaxed 112 starts, which were made by docking it at random sites. It then tried 64 changes to the lowest. Another learned potential relaxed 144 more starts. DFT relaxed 5 of the proposed structures.", "known_errors": ["Against 9 binding energies of H, O and small molecules on Ru, Rh and Ir, derived from measurements, the mean absolute error was 0.33 eV (29% of the mean size) in rev-vdW-DF2, 0.49 (43%) in r²SCAN+rVV10, 0.33 (29%) in optB88-vdW and 0.29 (25%) in RPBE. In rev-vdW-DF2, all of them were too strong. RPBE's error is mostly that of NH₃ and two alkanes, which it binds too weakly or not at all. In rev-vdW-DF2, 7 differences between them of over 0.2 eV (0.61 on average) were 25% off, and 100% had the right sign. So rev-vdW-DF2 missed our pass mark (0.2 eV and 25%, with differences under 50% off and 85% right in sign). Trends between faces are barely tested. No measured case had a halogen, a precursor or a large ligand, or was on Mo or a compound.", "In all 26 whole reactions that were checked against tabulated enthalpies (of metal halides, carbonyls and RuO₄), all four methods put the way from the gaseous precursor to the film too far uphill, by a mean 1.6 to 1.9 eV a molecule (47% to 57% of the mean size). Their spread doesn't show this error, and how it's shared among the steps is unknown.", "A random 75 early fragments were searched again, about three times as hard and from another seed. In rev-vdW-DF2 that found a state over 0.1 eV lower (3% of a mean formation energy) in 6 of them, by at most 0.8 eV. The larger ones among them had had about 50 to 65 starts on PET-MAD, where later ones have 112."], "first_starts_that_became_something_else_on_PET-MAD": {"MoO2N* + H*": 2}, "formation_energy_eV": {"reaction": "Mo(solid) + NH3(g) + 2 H2O(g) → MoO2(NH)* + 3 H2(g)", "rev-vdW-DF2": -2.48, "r²SCAN+rVV10": -2.55, "optB88-vdW": -2.79, "RPBE": -1.41, "range": "1.38 eV, 60% of their mean size (0.31 eV without RPBE)", "signs": "agree"}, "in_rev-vdW-DF2": {"bonded": "Mo to 4 Mo; N to 1 Mo; O to 1 Mo (×2)", "bonds_to_the_slab_Å": {"Mo1–Mo(s)": [2.66, 2.74, 2.78, 3.17], "N2–Mo(s)": [2.05], "O4–Mo(s)": [2.03], "O5–Mo(s)": [2.0]}, "own_bonds_Å": {"Mo1–N2": 1.93, "N2–H3": 1.02, "Mo1–O4": 1.85, "Mo1–O5": 1.84}, "bader_charge_e": -1.29, "bader_charges_e": {"Mo1": 1.53, "N2": -1.23, "H3": 0.37, "O4": -1.01, "O5": -0.95}, "work_function_eV": {"clean": 4.15, "with_it": 4.33}, "d_band_centre_of_the_bonded_atoms_when_clean_eV": -0.3, "largest_move_of_a_slab_atom_Å": 0.19, "wavenumbers_cm-1": "107 116 183 210 223 296 378 392 430 443 680 692 707 765 3414", "poses_and_their_eV_above_it_on_the_structures_mesh": [["Mo to 4 Mo; N to 1 Mo; O to 1 Mo (×2)", 0.0], ["Mo to 4 Mo; N to 2 Mo; O to 1 Mo (×2)", 0.14], ["Mo to 4 Mo; N to 1 Mo; O to 1 Mo (×2)", 0.15], ["Mo to 3 Mo; N to 2 Mo; O to 1 Mo", 0.36]], "structure_Å": "Mo1 0.00 0.00 1.70; N2 1.71 -0.86 1.91; H3 2.50 -0.85 2.56; O4 -0.89 1.62 1.88; O5 -1.27 -1.33 1.71; Mo(s) 1.78 1.68 -0.32; Mo(s) -1.22 -1.28 -0.29; Mo(s) -1.10 1.71 -0.14; Mo(s) 1.74 -1.19 -0.11"}, "run_times": ["a search for a fragment's poses with the learned potential PET-MAD (113 atoms): 797 s on 16 vCPUs (AMD EPYC).", "relaxations with a learned potential, and not DFT (113 atoms): 22 s on one shared H100.", "rev-vdW-DF2 relaxation of a slab, 6 runs (108 to 113 atoms): 56 to 657 s each on 16 vCPUs (AMD EPYC, Intel Xeon).", "rev-vdW-DF2 single point on a slab, with a search for lower electronic states, 3 runs (108 to 113 atoms): 31 to 1,487 s each on 16 vCPUs (AMD EPYC, Intel Xeon).", "r²SCAN+rVV10 single point on a slab, with a search for lower electronic states, 2 runs (108 to 113 atoms): 227 to 286 s each on 16 vCPUs (AMD EPYC).", "optB88-vdW single point on a slab, with a search for lower electronic states, 2 runs (108 to 113 atoms): 95 to 99 s each on 16 vCPUs (AMD EPYC, Intel Xeon).", "RPBE single point on a slab, with a search for lower electronic states, 2 runs (108 to 113 atoms): 119 to 122 s each on 16 vCPUs (Intel Xeon).", "rev-vdW-DF2 force constants of an adsorbate by finite differences in the DFT code (113 atoms): 1,308 s on 16 vCPUs (Intel Xeon)."]}